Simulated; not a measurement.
{"formula": "NiAu2InO6", "space_group": "C2/c", "property": "Mössbauer parameters", "of": {"nucleus": "197Au"}, "method": {"name": "r²SCAN", "program": "dft", "known_error": "Those of linear gold(I) were 11 to 38% too small, and those of square-planar gold(III) up to 1.9 mm/s off, most of all where the measured one is near zero. These runs use the DFT code's usual PAW data, as the ground state did."}, "notes": ["The hyperfine field rests on the calculated magnetic order, leaves out its orbital and dipolar parts, which can be as large, and isn't given as a value. It has hardly been tested at this nucleus, and may be several times off.", "Spin–orbit coupling is left out, which can move the gradients at and beside Au and In. In our tests it moved some heavy elements' by next to nothing, and Bi's in Bi₂Se₃ by over half.", "The gradients are those of the magnetic state, whose order, uneven filling of the orbitals or slight distortion can give a site a gradient or an asymmetry that the structure's symmetry forbids.", "Where the asymmetry is near 1, the signs and Vzz's axis say little.", "The remaining notes are on the crystal's structure and ground state.", "In our tests on oxides, the gap in r²SCAN with a U missed measured ones by 0.5 eV on average, and was about as often too wide as too narrow.", "r²SCAN+U can choose the wrong magnetic order, or give one to a crystal that really has none."], "caution": "The crystal's structure or ground state is in some doubt; see the notes after the results.", "structure": {"cell": {"a": 11.729, "b": 7.213, "c": 5.767, "beta": 103.47}, "sites": [["Ni", "4e", 0, 0.1113, 0.25], ["Au", "8f", 0.247, 0.363, 0.2502], ["In", "4e", 0, 0.6642, 0.25], ["O", "8f", 0.077, 0.3064, 0.1314], ["O", "8f", 0.084, 0.0788, 0.6315], ["O", "8f", 0.1781, 0.3863, 0.7213]], "relaxed_in": "r²SCAN+U (U = 2.4 eV on Ni)", "starting_structure": "a calculated one from the Alexandria database"}, "values": {"sites": {"Au": {"isomer_shift_mm_per_s": null, "quadrupole_splitting_mm_per_s": 1.08, "Vzz_1e21_V_per_m2": 8.85, "asymmetry": 1.0, "contact_hyperfine_field_T": null}}}, "ground_state": {"method": "r²SCAN+U", "program": "dft", "energy_above_hull_meV_per_atom": 59, "magnetic_order": "antiferromagnetic"}, "notes_on_the_results": {"notes": ["The parameters are for atoms at rest. Velocities are for the γ ray of 77.3 keV. They are calculated without the U, on the structure and in the magnetic order that r²SCAN+U gave. The splitting has the sign of eQVzz, for the ground level's tabulated quadrupole moment Q of +547 mb (Stone, IAEA, INDC(NDS)-0833, 2021).", "At Au the isomer shift comes out as +1.07 mm/s.", "At Au the asymmetry is so near 1 that the quadrupole splitting and Vzz have no sign.", "At Au the calculation gives a contact hyperfine field of size 0.4 T.", "By Löwdin's projections in the DFT code, Au's d orbitals hold 8.98 electrons, and dxy + dx²−y² − (dxz + dyz)/2 − dz² is +0.10, with z along the axis of Vzz. These counts move charge from anions to cations, so they compare only between sites with like neighbours, and to about 0.03 electron. A positive imbalance makes Vzz more positive, but uneven p orbitals, which aren't counted, often outweigh it.", "The isomer shift is against a source in Pt, from the density at the nucleus by a straight line that is fitted to the measured shifts of 12 sites. It misses those by nearly a fifth of their range, so the shift isn't given as a value.", "The remaining notes are on the crystal's structure and ground state.", "The crystal's relaxation moved far from the starting structure.", "The electrons with a U may settle in several states, and this is the lowest that a search found in this cell."]}, "run_times": {"this_property": ["r²SCAN single point with electric field gradients (40 atoms, 90 k-points, spin-polarised): 47 s on 16 vCPUs (Intel Xeon).", "r²SCAN single point, 3 runs (40 atoms, spin-polarised): from 33 s (24 k-points) to 2.0 min (90 k-points) on 16 vCPUs (AMD EPYC), summing to 4.6 min.", "Together these used 86 vCPU-minutes."]}}